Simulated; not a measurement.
{"material": "amorphous SiO₂/largely crystalline HfO₂ with an oxide layer of 75% Be and 25% Th", "family": "dipole layers between amorphous silica and largely crystalline hafnia", "design": {"dopant": "Be", "codopant": "Th", "share": 25}, "added_cations_1e14_per_cm2": {"Be": 5.44, "Th": 1.81}, "method": "Learned potentials made this structure. NEP89 quenched the two films, and PET-MAD relaxed them, and then, with every mass set to 25 u, melted the middle of the stack at 5000 K, held it at 3200 K for 4.5 ps, cooled it to 1400 K in 9 ps and then to 100 K, and relaxed it. r²SCAN at 500 eV (PAW, Γ point, dipole correction) then relaxed it for up to 12 steps, towards 0.12 eV/Å. Atoms tagged 0 stayed where the potentials put them, and those tagged 2 moved as one body. The undoped stacks' and crystalline oxides' values were calculated beforehand in the DFT code, with the same PAW files. A threshold shift is the vacuum step of a blank, which is the same stack with a layer of HfO₂, less this stack's.", "check_against_measurements": "This method missed its check: for six elements, differences between mean shifts were 0.32 V off, where 0.25 was allowed and predicting no change gives 0.44. That supports a large change's direction, and not its size. The other quantities are unchecked. No measured shift was compared for Be. No measured shift was compared for Th.", "limits": "There is no silicon channel, gate metal or fixed charge, and the layer was put at the interface by hand. The potentials have no explicit long-range electrostatics. PET-MAD's energies favour large dipoles more than r²SCAN's do, so it probably exaggerates differences between layers. The slab's free faces can set its gap. The melt's height is fixed by an assumed volume for each oxide, which the added thickness mostly repeats.", "note": "This is one small glass. Its step scatters from glass to glass by 0.6 to 1.2 V, depending on the layer, so only the mean of many is a prediction. A state's shares are as the DFT code divides it among the atoms, and another division would give other shares.", "zero_of_the_shifts": "The blank only adds HfO₂ to HfO₂, which should shift nothing, yet its vacuum step lies 0.26 ± 0.05 V from that of the stack with no layer, for an unknown cause. So the zero of these shifts is unsure by about that much, and those from the blank were mostly more negative than the measured ones. This layer's mean shift is negative from the blank and positive from the stack with no layer, so the calculation doesn't show which way it moves a threshold.", "threshold_shift_of_all_cells_V": {"mean": -0.109, "standard_error": 0.065, "cells": 127, "mean_from_the_stack_with_no_layer": 0.157}, "r2SCAN": {"vacuum_step_hafnia_less_silica_eV": -1.425, "slab_gap_eV": 4.272, "highest_filled_state_shares": {"O": 0.95, "Si": 0.0, "Hf": 0.04, "Th": 0.01, "Be": 0.01}, "lowest_empty_state_shares": {"O": 0.36, "Si": 0.0, "Hf": 0.62, "Th": 0.01, "Be": 0.0}, "threshold_shift_V": 0.029, "largest_force_left_eV_per_angstrom": 0.115, "dopants": {"Be": {"effective_coordination_number": 3.32, "oxygen_bond_angstrom": 1.593, "share_of_its_oxygens_on_Si": 0.35, "share_of_its_oxygens_on_Hf": 0.76}, "Th": {"effective_coordination_number": 5.52, "oxygen_bond_angstrom": 2.341, "share_of_its_oxygens_on_Si": 0.54, "share_of_its_oxygens_on_Hf": 0.69}}, "Si_O_Si_bridges": 39, "oxygens_on_one_Si": 18, "O_O_bonds": 0}, "structure_from_the_learned_potentials": {"cell_angstrom": [10.5, 10.5, 28.0], "elements": "O O Si O Si O O O O O Si Si O O O O O O O Si O O Si O O O O O Si O O O O Si O Si O Si O O Si O O O Si O O O Si O Si Si Si Si Si O O O O O O O O O Si Si Si Si O Si O Si O O O Hf O O O O O O O Hf Hf O O O O O Hf Hf O O O O O O Hf Hf O O Hf O Hf O O Hf Hf O Hf Hf O O Hf O Hf O O Hf O O O O O O Hf O Hf O O Hf O O O Hf O Hf Hf O O Hf Hf O O Th O Th O O Be Be Be Be O Be O O O O O Be", "tags": "111011001000011111000100110010101011101010011011010000000011000001111111212212121112222111212211112111111221122112221222212122221122111211222112111111111111111111", "positions_angstrom": [[3.996, 2.019, 12.243], [10.073, 4.416, 9.34], [1.305, 0.727, 9.274], [2.556, 7.418, 8.659], [2.403, 1.634, 12.035], [8.724, 1.204, 13.74], [2.048, 0.667, 7.832], [3.734, 3.728, 5.899], [1.292, 9.667, 9.734], [0.396, 8.59, 7.615], [4.088, 7.032, 8.309], [5.14, 9.681, 6.78], [4.251, 5.845, 7.221], [2.325, 0.083, 12.567], [4.569, 0.292, 16.761], [9.071, 3.904, 11.819], [0.573, 7.224, 10.084], [1.545, 2.664, 12.927], [7.866, 5.01, 7.51], [4.957, 4.532, 6.583], [5.914, 10.472, 7.981], [8.397, 10.383, 8.794], [1.022, 4.642, 8.472], [4.654, 8.32, 7.519], [8.217, 1.56, 10.709], [6.645, 9.313, 10.321], [7.579, 8.41, 7.81], [7.849, 2.363, 8.249], [3.119, 1.122, 16.532], [9.134, 9.117, 5.738], [2.888, 2.722, 16.728], [1.551, 3.405, 7.56], [7.398, 4.257, 9.871], [1.189, 8.236, 8.963], [6.342, 0.116, 12.794], [1.515, 6.118, 10.865], [7.048, 1.327, 16.439], [7.139, 3.821, 8.329], [4.069, 8.314, 18.557], [9.204, 5.132, 5.367], [2.108, 7.488, 15.279], [6.347, 9.361, 5.704], [3.873, 10.435, 6.107], [2.015, 5.055, 9.674], [6.241, 9.251, 11.902], [7.524, 7.031, 5.623], [4.742, 8.618, 11.743], [10.36, 1.461, 9.093], [2.306, 0.413, 6.249], [2.068, 1.57, 10.441], [7.704, 5.474, 5.961], [7.001, 9.549, 8.805], [0.225, 5.644, 5.754], [2.143, 3.384, 6.019], [7.676, 8.526, 6.185], [5.615, 3.677, 7.8], [6.231, 4.824, 5.554], [2.024, 1.841, 5.515], [4.822, 6.781, 9.744], [6.195, 3.454, 12.726], [0.423, 7.21, 5.298], [0.58, 5.734, 7.348], [1.295, 9.807, 5.583], [1.266, 4.502, 5.19], [0.193, 8.676, 6.023], [4.417, 7.071, 11.331], [8.866, 4.763, 10.385], [8.745, 1.372, 9.19], [8.673, 6.27, 10.878], [4.815, 2.84, 13.346], [1.862, 8.78, 14.374], [2.815, 10.044, 13.996], [9.195, 6.855, 20.976], [1.884, 0.444, 17.386], [7.446, 9.608, 22.749], [5.698, 8.319, 22.37], [3.862, 0.201, 19.256], [2.2, 4.335, 20.786], [7.664, 2.86, 18.434], [3.949, 1.925, 22.808], [0.884, 6.464, 15.345], [7.327, 0.353, 19.107], [2.832, 6.824, 11.486], [9.202, 3.076, 22.374], [0.447, 0.491, 21.275], [5.703, 4.327, 20.789], [0.451, 1.925, 22.803], [7.28, 8.157, 12.506], [0.294, 5.52, 19.144], [0.516, 2.84, 18.542], [9.196, 8.32, 22.368], [9.234, 9.43, 18.623], [3.943, 9.609, 22.744], [7.447, 7.168, 22.796], [5.47, 2.059, 14.648], [4.194, 2.925, 18.959], [7.244, 8.527, 18.287], [5.663, 6.804, 16.615], [7.447, 5.736, 21.269], [7.862, 2.334, 12.403], [9.336, 0.714, 17.446], [9.457, 5.194, 16.907], [5.543, 9.792, 18.655], [0.414, 0.2, 19.232], [2.182, 9.433, 18.714], [3.944, 7.17, 22.795], [3.947, 4.365, 22.741], [5.868, 0.05, 14.9], [2.433, 3.73, 18.624], [0.443, 9.61, 22.74], [3.946, 5.738, 21.269], [7.571, 7.569, 16.469], [7.487, 5.34, 19.108], [7.451, 1.923, 22.81], [3.948, 0.491, 21.282], [0.449, 4.366, 22.737], [3.87, 6.666, 17.434], [5.701, 9.578, 20.791], [2.198, 6.858, 20.972], [5.702, 3.073, 22.376], [2.2, 1.605, 20.987], [2.203, 5.285, 17.307], [5.697, 6.852, 20.979], [9.455, 8.084, 17.005], [2.195, 9.581, 20.786], [9.2, 4.33, 20.786], [2.2, 3.077, 22.372], [5.7, 1.602, 20.994], [8.99, 1.766, 15.573], [3.509, 6.652, 15.193], [9.198, 1.606, 20.99], [7.449, 0.488, 21.282], [7.748, 6.091, 15.039], [0.282, 2.436, 15.817], [7.906, 3.429, 15.328], [2.196, 8.322, 22.365], [0.506, 8.233, 18.864], [5.844, 4.008, 18.631], [0.446, 5.74, 21.264], [7.452, 4.364, 22.744], [9.191, 9.581, 20.789], [9.202, 4.201, 18.689], [0.406, 6.632, 17.441], [0.448, 7.17, 22.791], [7.091, 9.131, 15.457], [1.569, 3.878, 14.851], [5.708, 4.044, 16.607], [5.585, 5.615, 14.486], [3.931, 4.021, 14.028], [5.231, 6.173, 12.397], [8.006, 7.212, 11.706], [7.735, 1.362, 17.952], [8.802, 4.843, 15.309], [10.116, 4.684, 12.731], [4.188, 5.48, 19.004], [6.462, 2.824, 15.891], [2.169, 7.965, 16.918], [9.967, 4.516, 14.224], [0.74, 5.423, 12.066], [2.691, 0.86, 14.972], [4.316, 9.525, 14.273], [0.398, 1.305, 18.067]]}, "structure_after_r2SCAN": {"cell_angstrom": [10.5, 10.5, 28.0], "elements": "O O Si O Si O O O O O Si Si O O O O O O O Si O O Si O O O O O Si O O O O Si O Si O Si O O Si O O O Si O O O Si O Si Si Si Si Si O O O O O O O O O Si Si Si Si O Si O Si O O O Hf O O O O O O O Hf Hf O O O O O Hf Hf O O O O O O Hf Hf O O Hf O Hf O O Hf Hf O Hf Hf O O Hf O Hf O O Hf O O O O O O Hf O Hf O O Hf O O O Hf O Hf Hf O O Hf Hf O O Th O Th O O Be Be Be Be O Be O O O O O Be", "tags": "111011001000011111000100110010101011101010011011010000000011000001111111212212121112222111212211112111111221122112221222212122221122111211222112111111111111111111", "positions_angstrom": [[4.08, 1.728, 12.158], [10.083, 4.368, 9.306], [1.286, 0.709, 9.254], [2.556, 7.418, 8.659], [2.474, 1.409, 11.962], [9.036, 0.926, 13.518], [2.048, 0.667, 7.832], [3.734, 3.728, 5.899], [1.253, 9.659, 9.731], [0.396, 8.59, 7.615], [4.088, 7.032, 8.309], [5.14, 9.681, 6.78], [4.251, 5.845, 7.221], [2.357, -0.162, 12.43], [4.605, -0.044, 16.616], [9.098, 3.936, 11.769], [0.596, 7.216, 10.091], [1.626, 2.429, 12.866], [7.866, 5.01, 7.51], [4.957, 4.532, 6.583], [5.914, 10.472, 7.981], [8.381, 10.397, 8.835], [1.022, 4.642, 8.472], [4.654, 8.32, 7.519], [8.231, 1.616, 10.742], [6.69, 9.214, 10.311], [7.579, 8.41, 7.81], [7.849, 2.363, 8.249], [3.173, 0.784, 16.384], [9.134, 9.117, 5.738], [2.961, 2.381, 16.585], [1.551, 3.405, 7.56], [7.392, 4.274, 9.861], [1.189, 8.236, 8.963], [6.409, -0.105, 12.833], [1.538, 6.105, 10.853], [7.174, 0.92, 16.235], [7.139, 3.821, 8.329], [4.156, 7.88, 18.382], [9.204, 5.132, 5.367], [2.161, 7.187, 15.127], [6.347, 9.361, 5.704], [3.873, 10.435, 6.107], [2.026, 5.048, 9.661], [6.298, 9.091, 11.882], [7.524, 7.031, 5.623], [4.8, 8.482, 11.712], [10.352, 1.458, 9.098], [2.306, 0.413, 6.249], [2.12, 1.507, 10.387], [7.704, 5.474, 5.961], [7.001, 9.549, 8.805], [0.225, 5.644, 5.754], [2.143, 3.384, 6.019], [7.676, 8.526, 6.185], [5.615, 3.677, 7.8], [6.231, 4.824, 5.554], [2.024, 1.841, 5.515], [4.846, 6.716, 9.7], [6.25, 3.22, 12.742], [0.423, 7.21, 5.298], [0.58, 5.734, 7.348], [1.295, 9.807, 5.583], [1.266, 4.502, 5.19], [0.193, 8.676, 6.023], [4.451, 6.959, 11.279], [8.877, 4.752, 10.329], [8.734, 1.388, 9.22], [8.758, 6.277, 10.754], [4.881, 2.514, 13.29], [1.873, 8.476, 14.224], [2.831, 9.746, 13.847], [9.287, 6.397, 20.8], [1.959, 0.102, 17.258], [7.538, 9.15, 22.574], [5.79, 7.861, 22.194], [3.968, -0.258, 19.09], [2.292, 3.878, 20.61], [7.805, 2.408, 18.249], [4.041, 1.467, 22.632], [0.953, 6.138, 15.199], [7.423, -0.093, 18.898], [2.863, 6.788, 11.471], [9.294, 2.619, 22.198], [0.539, 0.034, 21.099], [5.795, 3.869, 20.613], [0.543, 1.468, 22.627], [7.324, 7.996, 12.501], [0.373, 5.108, 18.972], [0.613, 2.422, 18.429], [9.288, 7.862, 22.192], [9.32, 9.002, 18.463], [4.035, 9.152, 22.568], [7.539, 6.71, 22.62], [5.472, 1.699, 14.58], [4.303, 2.481, 18.802], [7.341, 8.004, 18.289], [5.708, 6.26, 16.532], [7.539, 5.278, 21.094], [8.074, 2.314, 12.509], [9.439, 0.282, 17.273], [9.504, 4.798, 16.752], [5.648, 9.323, 18.498], [0.502, -0.231, 19.067], [2.268, 9.039, 18.533], [4.036, 6.712, 22.62], [4.039, 3.907, 22.566], [5.896, -0.323, 14.848], [2.571, 3.333, 18.475], [0.535, 9.153, 22.564], [4.038, 5.281, 21.094], [7.59, 7.07, 16.464], [7.578, 4.887, 18.934], [7.543, 1.465, 22.635], [4.04, 0.034, 21.106], [0.541, 3.908, 22.561], [3.906, 6.248, 17.282], [5.793, 9.12, 20.615], [2.29, 6.4, 20.796], [5.794, 2.616, 22.2], [2.292, 1.148, 20.812], [2.243, 4.895, 17.127], [5.789, 6.394, 20.804], [9.488, 7.681, 16.851], [2.287, 9.124, 20.61], [9.292, 3.873, 20.61], [2.292, 2.619, 22.196], [5.792, 1.144, 20.818], [9.131, 1.343, 15.393], [3.564, 6.356, 15.039], [9.29, 1.148, 20.814], [7.541, 0.031, 21.107], [7.804, 5.703, 14.92], [0.311, 2.175, 15.749], [7.988, 2.979, 14.976], [2.288, 7.864, 22.189], [0.588, 7.814, 18.702], [5.982, 3.541, 18.442], [0.538, 5.283, 21.088], [7.544, 3.906, 22.568], [9.283, 9.123, 20.613], [9.342, 3.741, 18.517], [0.457, 6.249, 17.28], [0.54, 6.712, 22.616], [6.921, 8.643, 15.567], [1.649, 3.609, 14.775], [5.872, 3.579, 16.467], [5.642, 5.308, 14.288], [3.985, 3.705, 13.954], [5.261, 5.977, 12.258], [8.129, 7.193, 11.628], [7.861, 0.916, 17.747], [8.861, 4.47, 15.158], [10.196, 4.6, 12.671], [4.2, 5.013, 18.833], [6.56, 2.403, 15.68], [2.23, 7.627, 16.765], [10.039, 4.217, 14.114], [0.799, 5.387, 12.06], [2.69, 0.54, 14.843], [4.319, 9.222, 14.164], [0.493, 0.896, 17.919]]}, "run_times": ["melt and quench of 2 cells with the learned potential PET-MAD, 64 runs (162 atoms): 2,350 to 7,315 s each on 4 vCPUs (AMD EPYC, Intel Xeon).", "r²SCAN relaxation, 128 runs (162 atoms): 141 to 1,270 s each on 16 vCPUs (AMD EPYC, Intel Xeon).", "HSE06 single point, 4 runs (162 atoms): 645 to 1,052 s each on 16 vCPUs (AMD EPYC, Intel Xeon)."]}